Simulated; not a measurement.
{"formula": "Cs2HgF4", "space_group": "I4/mmm", "property": "lattice thermal conductivity", "of": {"temperature_K": 300}, "method": {"name": "the phonons' Boltzmann equation with three-phonon, four-phonon and isotope scattering, and wave-like tunnelling between branches, on forces from r²SCAN", "program": "The DFT code, phono3py 4.13 and FourPhonon 1.3, with our own scripts for the force constants", "known_error": "In our tests near 300 K, some in PBEsol, crystals that were too anharmonic for this method or had imaginary modes came out at 0.3 to 4 times the measured value."}, "notes": ["The crystal is taken as perfectly ordered, and any mixing of its elements on one kind of site, as in a solid solution, would usually lower the conductivity, and greatly if their masses differ widely.", "Wavevectors q are in the reciprocal axes of the conventional cell.", "The values leave out spin–orbit coupling.", "The remaining notes are on the crystal's structure and ground state.", "The gap of a halide in r²SCAN is typically 25 to 35% too narrow, by our tests.", "With spin–orbit coupling a gap in r²SCAN is usually too narrow, so it needn't be nearer the real one than the gap without."], "caution": "Some of these results are doubtful; see the notes after them.", "structure": {"cell": {"a": 4.646, "c": 14.506}, "sites": [["Cs", "4e", 0, 0, 0.3569], ["Hg", "2a", 0, 0, 0], ["F", "4c", 0, 0.5, 0], ["F", "4e", 0, 0, 0.1545]], "relaxed_in": "r²SCAN", "starting_structure": "a calculated one from the Materials Project"}, "values": {"conductivity_W_per_m_K": null}, "ground_state": {"method": "r²SCAN", "program": "dft", "energy_above_hull_meV_per_atom": 0, "magnetic_order": "none"}, "notes_on_the_results": {"notes": ["The conductivity isn't settled, since in displacements as large as thermal motion's at 300 K the cubic forces are 36.2% of the harmonic ones, and we trust force constants of the lattice at rest only up to 30%. The fitted force constants give no imaginary phonon.", "Its phonons' widths are on average 34.3% of their frequencies, counting none as over 100%, where we trust this perturbation theory only up to 8%. Without four-phonon scattering, whose calculated rates are unsure once they are so high, the mean width would be 16.5%. The solution itself came to 0.58 W/(m K), as a mean over directions. That and the figures below may be far off, and count as no values. In our tests, crystals that were too anharmonic mostly came out at 0.4 to 0.9 times their measured conductivities, but CuI at 4 times. The force constants were fitted to the forces in 98 randomly displaced supercells, with Born charges found by perturbation theory with r²SCAN.", "By direction, the solution came to 0.57 W/(m K) in the plane of a and b, and 0.58 along c.", "The heat capacity is 1.76 MJ/(m³ K). In displacements as large as classical thermal motion's, the cubic forces are 36% of the harmonic ones. The strongest bonds set that figure, which says little of a loosely held atom. Over all the modes, most of which carry little heat, the phonons' widths are on average 34.3% of their frequencies, and would be 16.5% without four-phonon scattering. Four-phonon collisions make 27% of the scattering of those that carry the heat.", "Half of the heat is carried by phonons below 29 cm⁻¹, and nine tenths below 281, in a spectrum that reaches 426. Half is carried by free paths of over 3.9 nm, in modes that hold 1.2% of the heat capacity. Half is carried by phonons that are faster than 1.7 km/s, and half by those that live longer than 2.6 ps. These medians follow whichever modes still carry the heat, so more scattering can raise them.", "By frequency, in steps of 50 cm⁻¹ from zero, the shares of the heat are 65, 9, 3, 1, 6, 9 and 5%, with 2% above 350. By branch, counted from the lowest at each wavevector, the first 6 carry 21, 21, 21, 1, 2 and 3%, and the other 15 together 31%.", "These are the 8 modes with the largest shares of the heat on this mesh of 1,690 wavevectors, each with its number of equivalent wavevectors, its frequency, speed and lifetime, and their joint share: branch 3 at q = (1/13, 0, 1/5), ×8, 21 cm⁻¹, 2.8 km/s, 11 ps, 4.7%; branch 3 at q = (1/13, 0, 0), ×4, 17 cm⁻¹, 3.0 km/s, 10 ps, 3.3%; branch 3 at q = (0, 0, 1/5), ×2, 15 cm⁻¹, 3.3 km/s, 19 ps, 2.8%; branch 1 at q = (0, 0, 1/5), ×2, 5 cm⁻¹, 1.1 km/s, 150 ps, 2.6%; branch 2 at q = (0, 0, 1/5), ×2, 5 cm⁻¹, 1.1 km/s, 150 ps, 2.6%; branch 1 at q = (1/13, 0, 0), ×4, 6 cm⁻¹, 1.1 km/s, 53 ps, 2.4%; branch 2 at q = (1/13, 0, 1/5), ×8, 12 cm⁻¹, 1.7 km/s, 12 ps, 2.1%; branch 3 at q = (1/13, 0, 2/5), ×8, 32 cm⁻¹, 2.8 km/s, 5.4 ps, 1.8%. The modes nearest Γ also stand for the longer waves that the mesh misses, so their shares, and those of the lowest frequencies, depend on the mesh. The four-phonon rates are sampled at random, so the lifetime and share of a mode that is scattered mostly that way can be far off.", "It would be 28% higher without four-phonon scattering, the same with one isotope of each element, and the same by relaxation times, which treat every collision as resisting the flow. Tunnelling between modes gives 40% of it, or 0.23 W/(m K), which is left out of the shares of the heat above. Our own correction for the longest sound waves, which phono3py's mesh samples poorly, gives 6% of the conductivity. In grains of 100 nm, whose walls scatter every phonon, it is 0.53 W/(m K), or 91% as much. Of the heat in those grains, tunnelling aside, half is carried below 33 cm⁻¹ and nine tenths below 283, and the lowest three branches carry 59%. With the bulk crystal's tunnelling, the conductivity within such a grain is 0.54 W/(m K) along a, 0.54 along b and 0.51 along c. Tunnelling isn't calculated again for the mean values without four-phonon scattering, with one isotope of each element and in grains, but is held at 0.23 W/(m K).", "By the fitted force constants, the lowest optical mode at Γ is 50 cm⁻¹, moving the atoms mostly perpendicular to c, with 100% of its kinetic energy on Cs; and the lowest mode of the waves that double the cell, at the zone-boundary point q = (0, 0, 1), is 18 cm⁻¹, moving the atoms mostly perpendicular to c, with 43% of its kinetic energy on Cs, 43% on Hg and 14% on F. Under 40 cm⁻¹ the fit can be off by tens of cm⁻¹, and can hide a weak instability.", "At 300 K its phonons are strongly damped. Heat then also shifts their frequencies, which is left out, and can change the value by a third or more.", "A separate calculation of its harmonic spectrum, by frozen waves, found no imaginary mode at its own wavevectors."]}, "run_times": {"this_property": ["Drawing of randomly displaced supercells: 1 s on 4 vCPUs (AMD EPYC).", "r²SCAN single point, 100 runs: from 8 s (21 atoms, 2×2×2 k-mesh) to 28 s (35 atoms, 2×2×2 k-mesh) on 4 vCPUs (AMD EPYC), summing to 28 min.", "r²SCAN single point, 2 runs (35 atoms, 12 k-points): 11 s each on 16 vCPUs (AMD EPYC).", "r²SCAN DFPT permittivity and Born charges with their ground state (7 atoms, 75 k-points, further k-points of its own for the field's response): 9 s on 4 vCPUs (AMD EPYC).", "phono3py and FourPhonon, phonon Boltzmann transport with three-phonon scattering and randomly sampled four-phonon processes, after a fit of force constants to given forces (7 atoms, 1,690 three-phonon q-points): 4.1 min on 16 vCPUs (Intel Xeon).", "Together these used 3.1 vCPU-hours."]}}